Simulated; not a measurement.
{"step": "OH* → H* + O*", "covered_by": "O*, 8 in the cell, or 7.5 a nm²", "face": "Rh(211)", "about": "Part of a network of reactions for the thermal atomic layer deposition of Rh on itself. The slab was cut from the crystal at rev-vdW-DF2's lattice (a = 3.811 Å), and is 8.4 Å thick, with its lowest 50% of atoms held. It has (111) terraces three atoms wide, between (100) steps. In rev-vdW-DF2's tests of this slab with Cl, CO and an adatom, a finer k-mesh than the energies' moved an energy of adsorption by up to 0.02 eV (1.3%), a wider cell (where the site was the same) by 0.006 eV (0.4%), and more held layers by 0.03 eV (1.7%), where the percentages are of those energies' mean size. The clean slab has no moment in rev-vdW-DF2, but r²SCAN+rVV10 has a magnetic state that is 2 meV an atom lower, which isn't used.", "method": "Plane-wave PAW DFT in our DFT code. rev-vdW-DF2 made the structures and vibrations, from starts that learned potentials proposed, and r²SCAN+rVV10, optB88-vdW and RPBE are single points on those structures. optB88-vdW is close kin to rev-vdW-DF2, so their agreement shows little. RPBE has no dispersion, so it binds large fragments too weakly, to the slab and to each other. A star marks what is adsorbed. Energies are electronic, with no zero-point energy unless they say so. PET-MAD ran with D3 dispersion. The slab is Rh72, with its lowest 36 atoms held, in a cell of 1.07 nm² by 22.5 Å, with a dipole correction. Its k-mesh is 2×2 shifted for structures and 3×3 for energies, which are extrapolated from a Gaussian smearing of 0.2 eV. Each energy had a search for lower electronic states. rev-vdW-DF2's also tested for a magnet, and the other methods have spin only where it found one. In a bond or a structure the slab's atoms are marked (s) and the layer's (l), and z is from the slab's highest atom under the layer alone. Atoms count as bonded within 1.22 times the sum of their covalent radii plus 0.1 Å, and hollows of different stacking aren't told apart. Wavenumbers are with the slab held still, so by the reduced mass the stretch of a bond to one of its atoms is too low, by up to about half where that atom is much the lighter. The layer is held still too, so the stretch of a heavy atom's bond to one of its light atoms can be several times too low. The layer's copies are spectators, and whatever the equation names is added to them. Every structure has that same count, which stay whole on the slab but are arranged anew, and its energy is taken against the layer alone, as its own search arranged it, which needn't be the lowest way. What is added can squeeze the spectators into the rest of a small cell, which can cost more than on a wide face at this coverage. Only a metal atom that is added, bare or in a complex, may bond to spectators, and not if one of its ligands is their like. Any other bond to one counts as another species, and so as another step. Whether such a layer would form, or last at a process's temperature, isn't tested here. Each reactant and product is at its lowest found, in a cell of its own with the whole layer.", "the_layer_alone_in_rev-vdW-DF2": {"copies_by_their_bonds": {"O to 3 Rh": 8}}, "search": "The learned potential PET-MAD began 18 scans and 40 guesses with the bonds half made, tried tops in 64 further arrangements of the spectators, and refined the lowest. DFT tried 3 of its lowest paths, and a lower one may exist. Moves between sites, of the spectators too, are taken to be faster than the step.", "known_errors": ["Against 15 barriers of small molecules on Ru, Rh, Ir and NiAl, derived from measurements (three are those of functionals that match molecular beams, one of them RPBE), the mean absolute error was 0.41 eV (46% of the mean size) in rev-vdW-DF2, 0.50 (55%) in r²SCAN+rVV10, 0.35 (39%) in optB88-vdW and 0.16 (18%) in RPBE. On average rev-vdW-DF2 put the 7 from the gas 0.56 eV (77%) too low, the 5 splittings on the surface 0.29 eV (31%) too low and the 3 recombinations 0.28 eV (22%) too high. In rev-vdW-DF2, 29 differences between them of over 0.2 eV (0.87 on average) were 58% off, and 86% had the right sign. So rev-vdW-DF2 missed our pass mark (0.2 eV and 25%, with differences under 50% off and 85% right in sign). RPBE met it. Trends between faces are barely tested. No measured case had a halogen, a precursor or a large ligand, or was on Mo or a silicide.", "That check is of clean faces. Among spectators only two values were checked, water's binding among O on Ru and CO's barrier to burning among O on Rh (with 0.44 of a layer, against the measured 0.5), and the mean absolute error was 0.18 eV (20% of the mean size) in rev-vdW-DF2, 0.33 (37%) in r²SCAN+rVV10, 0.18 (21%) in optB88-vdW and 0.27 (30%) in RPBE. These are too few for a pass.", "A lower arrangement may exist. A fragment that is no step's reactant has seldom had such a start.", "Of 161 random states and tops on covered faces, a search twice as long from another seed found one lower by over 0.1 eV for 29 (18%), by 1.12 eV at most, and only a higher one for 25. It found one for 1 of the 2 that had none.", "In 14 random cases with no spin in the narrower cells, VASP's r²SCAN+rVV10 gave the saddles' heights over their two ends within 0.008 eV of this program's on average (1.0% of their mean size), and 0.04 eV at worst."], "outcome": "The top is a saddle that was converged on DFT's forces, with a negative curvature along its mode. DFT relaxations from its two sides gave the structures before and after it. Those could stop at 0.05 eV/Å, so either may be a shelf and no true minimum.", "top_above_the_reactants_eV": {"covered": {"rev-vdW-DF2": 1.22, "r²SCAN+rVV10": 1.36, "optB88-vdW": 1.29, "RPBE": 1.25, "range": "0.14 eV, 11% of their mean size (0.14 eV without RPBE)"}, "clean": {"rev-vdW-DF2": 0.94, "r²SCAN+rVV10": 0.99, "optB88-vdW": 1.01, "RPBE": 1.09}}, "top_above_the_products_eV": {"covered": {"rev-vdW-DF2": 0.35, "r²SCAN+rVV10": 0.47, "optB88-vdW": 0.37, "RPBE": 0.32, "range": "0.15 eV, 40% of their mean size (0.12 eV without RPBE)"}, "clean": {"rev-vdW-DF2": 0.82, "r²SCAN+rVV10": 0.86, "optB88-vdW": 0.88, "RPBE": 0.95}}, "reaction_energy_eV": {"covered": {"rev-vdW-DF2": 0.88, "r²SCAN+rVV10": 0.89, "optB88-vdW": 0.92, "RPBE": 0.92, "range": "0.04 eV, 4% of their mean size (0.04 eV without RPBE)", "signs": "agree"}, "clean": {"rev-vdW-DF2": 0.11, "r²SCAN+rVV10": 0.13, "optB88-vdW": 0.13, "RPBE": 0.14}}, "rise_of_the_top_from_the_clean_face_eV": {"rev-vdW-DF2": 0.78, "r²SCAN+rVV10": 0.86, "optB88-vdW": 0.8, "RPBE": 0.72, "range": "0.14 eV, 18% of their mean size (0.08 eV without RPBE)", "signs": "agree"}, "rates": {"about": "By transition-state theory, at kT/h over the highest in free energy of the top and the two sides, with no tunnelling, diffusion or count of equivalent paths. Where two fragments meet, a constant is per site, and is to be multiplied by both coverages. The adsorbate's atoms vibrate harmonically on a rigid slab, with imaginary modes and those under 50 cm⁻¹ raised to that, which understates the entropy of what is loosely bound. They leave out the layer's own vibrations and the entropy of its arrangements.", "°C": [200, 300, 400], "forward": {"rev-vdW-DF2_zero_point_change_to_the_top_eV": -0.22, "rev-vdW-DF2_prefactor_over_the_top_at_300_°C_per_s": "7.2e+12", "log10_rate_constant_per_s": {"rev-vdW-DF2": [2.1, 4.0, 5.4], "r²SCAN+rVV10": [0.7, 2.9, 4.4], "optB88-vdW": [1.4, 3.5, 4.9], "RPBE": [1.9, 3.8, 5.3], "range": [1.4, 1.1, 1.0], "range_without_RPBE": [1.4, 1.1, 1.0]}}, "backward": {"rev-vdW-DF2_zero_point_change_to_the_top_eV": -0.1, "rev-vdW-DF2_prefactor_over_the_top_at_300_°C_per_s": "1.4e+13", "log10_rate_constant_per_s": {"rev-vdW-DF2": [10.4, 11.0, 11.4], "r²SCAN+rVV10": [9.2, 9.9, 10.5], "optB88-vdW": [10.2, 10.8, 11.2], "RPBE": [10.7, 11.2, 11.5], "range": [1.5, 1.3, 1.0], "range_without_RPBE": [1.2, 1.1, 0.9]}}}, "in_rev-vdW-DF2": {"apart": {"OH*": "O to 2 Rh", "H*": "H to 2 Rh", "O*": "O to 3 Rh"}, "along_the_path": {"before": {"eV_against_the_top_on_the_structures_mesh": -1.09, "parting_O1–H2_Å": 0.98, "bonded": "O to 2 Rh"}, "top": {"eV_against_the_top_on_the_structures_mesh": 0.0, "parting_O1–H2_Å": 1.49, "bonded": "O to 2 Rh; H to 2 Rh"}, "after": {"eV_against_the_top_on_the_structures_mesh": -0.36, "parting_O1–H2_Å": 2.43, "bonded": "O to 2 Rh; H to 3 Rh"}}, "at_the_top": {"bonds_to_the_slab_Å": {"O1–Rh(s)": [1.89, 2.02], "H2–Rh(s)": [1.94, 2.02]}, "bader_charge_e": -0.6, "bader_charges_e": {"O1": -0.73, "H2": 0.14}, "work_function_eV": {"the_layer_alone": 5.71, "with_it": 5.96}, "wavenumbers_cm-1": "1185i 233 372 524 545 686", "to_the_nearest_spectators_Å": ["O1–O(l) 2.75", "H2–O(l) 2.78", "O1–O(l) 3.46"], "structure_Å": "O1 0.00 0.00 0.73; H2 0.72 0.91 -0.20; Rh(s) -1.74 0.03 -0.02; Rh(s) 0.31 -1.86 -0.01; Rh(s) -0.36 1.56 -1.68; Rh(s) 2.01 2.32 -0.83; O(l) 2.26 -1.42 0.07; O(l) 3.27 1.72 0.56; O(l) -0.81 -3.36 0.60"}}, "run_times": ["a search for a fragment's layers with the learned potential PET-MAD (97 atoms): 5,657 s on 16 vCPUs (AMD EPYC).", "anneals by molecular dynamics, and relaxations with a learned potential, and not DFT (80 atoms): 47 s on one shared H100.", "relaxations with a learned potential, and not DFT (80 atoms): 1 s on one shared H100.", "rev-vdW-DF2 relaxation of a slab in our DFT code, 5 runs (80 atoms): 91 to 134 s each on 16 vCPUs (AMD EPYC).", "rev-vdW-DF2 single point on a slab in our DFT code, with a search for lower electronic states, 4 runs (80 to 82 atoms): 35 to 693 s each on 16 vCPUs (AMD EPYC, Intel Xeon).", "a search for a fragment's poses with the learned potential PET-MAD (74 atoms): 96 s on 16 vCPUs (AMD EPYC).", "a search for a step's saddles with the learned potential PET-MAD, 2 runs (74 to 82 atoms): 775 to 1,144 s each on 16 vCPUs (AMD EPYC).", "a search for a fragment's poses among spectators with the learned potential PET-MAD (82 atoms): 330 s on 16 vCPUs (AMD EPYC).", "rev-vdW-DF2 search for a saddle and its ends in our DFT code, with the learned potential PET-MAD choosing the steps (82 atoms): 798 s on 16 vCPUs (AMD EPYC).", "r²SCAN+rVV10 single point on a slab in our DFT code, with a search for lower electronic states, 2 runs (80 to 82 atoms): 164 to 262 s each on 16 vCPUs (AMD EPYC).", "optB88-vdW single point on a slab in our DFT code, with a search for lower electronic states, 2 runs (80 to 82 atoms): 43 to 72 s each on 16 vCPUs (AMD EPYC).", "RPBE single point on a slab in our DFT code, with a search for lower electronic states, 2 runs (80 to 82 atoms): 84 to 87 s each on 16 vCPUs (AMD EPYC, Intel Xeon).", "rev-vdW-DF2 force constants of an adsorbate by finite differences in our DFT code (82 atoms): 133 s on 16 vCPUs (AMD EPYC)."]}